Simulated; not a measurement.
{"formula": "ZrS2", "space_group": "P-3m1", "property": "point defect", "of": {"defect": "interstitial Li"}, "method": {"name": "r²SCAN+rVV10 supercell at one k-point, searched from several starting structures in PBEsol, corrected for its size, and set against HSE06's band edges", "program": "VASP 6.6.1, with our DFT code for the band edges and the permittivity, and pydefect 0.10.1 for the correction"}, "notes": ["Charges from +1 to −1 were calculated, in a supercell of 54 atoms whose images lie 11.0 Å apart. There, at one mean-value k-point, away from Γ, VASP relaxed eight defect structures with PBEsol, and then, with r²SCAN+rVV10, the best at each charge that the defect held. A relaxation stops, often at its first step in the second functional, once it is predicted to gain under 4 meV more in the first or 8 meV in the second, and that gain is counted. One that runs out of steps may have up to 50 meV left. The size correction (after Kumagai and Oba) uses a static permittivity of 6 to 43 by axis.", "Only its likeliest places were calculated, so a lower one may have been missed. Only the nearest neighbours are listed, so longer bonds may be left out.", "The remaining notes are on the crystal's structure and ground state.", "A crystal with this formula and space group has been made, but this one began from another, predicted structure, and needn't have the same arrangement of atoms.", "The gap in r²SCAN+rVV10 is typically 20 to 30% too narrow, by our tests."], "values": {"host_band_gap_eV": 1.68, "stable_charges": [1, 0], "transition_levels": [{"charges": "+1/0", "above_valence_band_eV": 1.66, "below_conduction_band_eV": 0.02, "kind": "shallow donor"}], "formation_energy_with_fermi_level_at_valence_band_top_eV": {"+1": -1.47, "0": 0.19}, "formation_energy_with_fermi_level_in_mid_gap_eV": -0.63, "growth_for_these_energies": {"favours_the_defect": "most", "chemical_potentials_from_elements_at_0_K_eV": {"Li": -1.99}, "in_equilibrium_with": ["solid LiZr₄S₈ from Alexandria"]}}, "structure": {"cell": {"a": 3.674, "c": 5.862}, "sites": [["Zr", "1a", 0, 0, 0], ["S", "2d", "1/3", "2/3", 0.2461]], "relaxed_in": "r²SCAN+rVV10", "starting_structure": "a guess, made by putting other elements into another crystal's structure, and relaxing or resizing it with learned potentials"}, "ground_state": {"method": "r²SCAN+rVV10", "program": "our DFT code", "energy_above_hull_meV_per_atom": 0, "magnetic_order": "none"}, "notes_on_the_results": {"notes": ["Aligned by the mean electrostatic potential, HSE06's valence-band top lies 0.31 eV below r²SCAN+rVV10's, and its conduction-band bottom 0.20 eV above r²SCAN+rVV10's, whose gap is 1.17 eV with the supercell's settings. Unless it is said below, a deep level stays put while those edges move, so its depth changes by that edge's shift.", "The level (+1/0) is shallow: no deeper state of its electron was found by a search that began in PBEsol, and a hydrogen-like model with a calculated band mass of 0.68 free-electron masses binds it by roughly 0.019 eV.", "At a charge of +1, it has 6 S at 2.56 to 2.59 Å.", "From its element at 0 K, whatever else that would form, it costs 1.99 eV less.", "With the Fermi level less than 1.47 eV above the valence-band top its energy is below zero, so it would form until it had pushed the Fermi level back.", "The remaining notes are on the crystal's structure and ground state.", "The crystal's relaxation began in space group P-3m1 with 9 atoms in the primitive cell, and ended within 0.03 Å of a smaller cell in that group."], "on_the_method": {"known_error": "This sort of defect wasn't checked systematically, but donors' levels deeper than 0.1 eV were 0.4 eV from measured ones on average, and anion vacancies' 0.6 eV; formation energies were 0.5 eV off for Schottky and Frenkel pairs, nearly all in halides, and a like calculation of neutral oxygen vacancies was 0.8 eV off."}}, "run_times": {"this_property": ["Our DFT code, r²SCAN single point, 2 runs (3 atoms): 3 s (144 k-points) and 4 s (700 k-points) on 4 vCPUs (AMD EPYC).", "Our DFT code, r²SCAN single point with band energies, 2 runs (3 atoms, 144 k-points): 4 s (bands at 41 k-points) and 6 s (bands at 127 k-points) on 4 vCPUs (AMD EPYC).", "Our DFT code, HSE06 single point with band energies (3 atoms, 288 k-points, bands at 3 k-points): 15 s on 16 vCPUs (Intel Xeon).", "Our DFT code, r²SCAN single point with band energies (3 atoms, 288 k-points, bands at 4 k-points): 4 s on 4 vCPUs (Intel Xeon).", "Our DFT code, r²SCAN DFPT Γ-point phonons, permittivity and Born charges with their ground state (3 atoms, 288 k-points, further k-points of its own for the field's response): 17 s on 4 vCPUs (Intel Xeon).", "pydefect, finite-size charge corrections, 8 runs: 2 to 4 s each on 4 vCPUs (Intel Xeon), summing to 21 s.", "Its runs, timed or not, include those on the perfect crystal, and any on an element, but not those behind its hull of competing phases."]}}